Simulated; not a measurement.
{"formula": "CaMoO4", "space_group": "I4_1/a", "property": "Bader charges", "method": {"name": "r²SCAN, with Bader's analysis of the density", "program": "our DFT code", "known_error": "In our tests on over 100 crystals, our DFT code's and VASP's mean charges of an element differed by 0.01 e in the median, and by about 0.3 e at most, in perchlorates, where our DFT code's match a calculation with all the electrons."}, "notes": ["A Bader charge is not an oxidation state: in a salt it's usually smaller, and in an alloy it also counts how the atoms share the space.", "Our own script averages the atoms' charges, and gives any maximum of the density on a bond between two like atoms of a non-metal or metalloid to those atoms.", "The remaining notes are on the crystal's structure and ground state.", "In a wide-gap oxide of Ti, V, Nb, Ta, Mo or W, the gap in r²SCAN is typically 0 to 15% below the measured edge of absorption, by our tests."], "caution": "The crystal's structure or ground state is in some doubt; see the notes after the results.", "structure": {"origin_choice": 2, "cell": {"a": 5.226, "c": 11.383}, "sites": [["Ca", "4a", 0, 0.25, 0.125], ["Mo", "4b", 0, 0.25, 0.625], ["O", "16f", 0.1506, 0.0075, 0.7097]], "relaxed_in": "r²SCAN", "starting_structure": "a measured one from the Crystallography Open Database"}, "values": {"mean_charges_e": {"Ca": 1.67, "Mo": 2.76, "O": -1.11}, "mean_basin_volumes_Å3": {"Ca": 11.6, "Mo": 9.7, "O": 14.1}}, "ground_state": {"method": "r²SCAN", "program": "our DFT code", "energy_above_hull_meV_per_atom": 0, "magnetic_order": "none"}, "notes_on_the_results": {"notes": ["The remaining notes are on the crystal's structure and ground state.", "Learned potentials relaxed some other structures of this formula and put them higher, and DFT didn't calculate them, so one may still be lower."]}, "run_times": {"this_property": ["Our DFT code, r²SCAN single point with Bader charges (12 atoms, 245 k-points): 6 s on 4 vCPUs (AMD EPYC)."]}}